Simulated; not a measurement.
{"formula": "CaAg2SiSe4", "space_group": "I222", "property": "point defect", "of": {"defect": "P on Si's site"}, "method": {"name": "r²SCAN+rVV10 supercell at one k-point, searched from several starting structures in PBEsol, corrected for its size, and set against HSE06's band edges", "program": "VASP 6.6.1, with our DFT code for the band edges and the permittivity, and pydefect 0.10.1 for the correction"}, "notes": ["Charges from +1 to −1 were calculated, in a supercell of 48 atoms whose images lie 10.4 Å apart. There, at one mean-value k-point, away from Γ, VASP relaxed 13 defect structures with PBEsol, and then, with r²SCAN+rVV10, the best at each charge that the defect held. A relaxation stops, often at its first step in the second functional, once it is predicted to gain under 4 meV more in the first or 8 meV in the second, and that gain is counted. One that runs out of steps may have up to 50 meV left. The size correction (after Kumagai and Oba) uses a static permittivity of 11.0 to 18.7 by axis.", "Only the nearest neighbours are listed, so longer bonds may be left out.", "The remaining notes are on the crystal's structure and ground state.", "r²SCAN+rVV10 puts Cu's and Ag's filled d levels too high, so such a compound's gap is typically 0.6 to 1.1 eV too narrow, and can close."], "caution": "Some of these results are doubtful; see the notes after them.", "structure": {"cell": {"a": 7.099, "b": 7.331, "c": 7.322}, "sites": [["Ag", "4g", 0, 0.2983, 0], ["Ca", "2b", 0.5, 0, 0], ["Si", "2c", 0, 0, 0.5], ["Se", "8k", 0.1851, 0.1773, 0.318]], "relaxed_in": "r²SCAN+rVV10", "starting_structure": "a calculated one, made by putting other elements into a structure from the Materials Project or the Crystallography Open Database and relaxing it with the learned potential PET-OMat"}, "values": {"host_band_gap_eV": 0.8, "stable_charges": [1, -1], "transition_levels": [{"charges": "+1/-1", "above_valence_band_eV": 0.15, "below_conduction_band_eV": 0.65}], "formation_energy_with_fermi_level_at_valence_band_top_eV": {"+1": 1.07, "0": 1.35, "-1": 1.38}, "formation_energy_with_fermi_level_in_mid_gap_eV": 0.97, "growth_for_these_energies": {"favours_the_defect": "most", "chemical_potentials_from_elements_at_0_K_eV": {"P": -0.62, "Si": -1.49}, "in_equilibrium_with": ["the phases into which the crystal would decompose, in its place", "solid CaSe from the Materials Project", "solid SiSe₂ (structure by analogy)", "solid Ca₂P₂Se₆ from the Materials Project"]}, "capture_of_a_carrier": {"charge_before": 1, "captures": "electron", "zero_phonon_line_eV": 0.53, "relaxation_energy_eV": 0.49, "mean_phonon_energy_meV": 18, "huang_rhys_factor": 26.7, "classical_barrier_to_nonradiative_capture_eV": 0.0, "emission_peak_if_radiative_eV": null, "emission_width_at_300_K_eV": null}}, "ground_state": {"method": "r²SCAN+rVV10", "program": "our DFT code", "energy_above_hull_meV_per_atom": 42, "magnetic_order": "none"}, "notes_on_the_results": {"notes": ["Aligned by the mean electrostatic potential, HSE06's valence-band top lies 0.30 eV below r²SCAN+rVV10's, and its conduction-band bottom 0.18 eV above r²SCAN+rVV10's, whose gap is 0.32 eV with the supercell's settings. Unless it is said below, a deep level stays put while those edges move, so its depth changes by that edge's shift.", "The level (+1/−1) takes more than one electron at once (negative U), and there the charge 0 lies 0.12 eV higher.", "At a charge of +1, it has 4 Se at 2.23 Å, where Si had 4 Se at 2.28 Å. At a charge of −1, it has 3 Se at 2.29 Å, where Si had 4 Se at 2.28 Å (of which 1 Se is now 3.19 Å away), and one Se atom has moved 1.1 Å away from the defect's site.", "These energies put the crystal 42 meV per atom above its competing phases of other formulas, so it is taken as level with them, which narrows the chemical potentials' range or fixes them.", "At a charge of +1 the defect can capture an electron from the conduction-band bottom, which frees 0.53 eV. The atoms then move, by 8.4 amu^½ Å in mass-weighted distance, and give 0.49 eV to phonons, so the emission peaks at 0.04 eV. Of that relaxation, 0.13 eV is the correction for the cell's size, mostly for the ions' polarisation beyond it. The motion and its forces are only those within the cell. By the forces that set off that motion, the phonons' mean energy is 18 meV, and so the Huang–Rhys factor is 27. That makes the band 0.22 eV wide at half its height in the cold, and 0.38 eV at 300 K. The two states' parabolas cross 0.00 eV up, which is the classical barrier to capture without light. Any error in HSE06's gap passes into these energies. This capture is at the level (+1/0), 0.27 eV above the valence-band top and 0.53 eV below the conduction-band bottom. That isn't among the levels above, since the state at a charge of 0 misses being stable by 0.12 eV where it comes nearest. In that state, with one unpaired electron and 66% of the atoms' spin on two Se and one P, it has 4 Se at 2.29 to 2.46 Å, where Si had 4 Se at 2.28 Å. Stiff modes rule the phonons' mean energy, so the Huang–Rhys factor is a lower bound. By these energies so much of what the capture frees goes to phonons that it would hardly give light, so its peak and width are only for information. In our tests in GaN, this method's emission peaks were 0.15 to 0.9 eV too low."], "on_the_method": {"known_error": "Twenty donors' levels were 0.15 eV from measured ones on average, but the seven deeper than 0.1 eV were 0.4 off and the worst 1.4; formation energies were 0.5 eV off for Schottky and Frenkel pairs, nearly all in halides, and a like calculation of neutral oxygen vacancies was 0.8 eV off."}}, "run_times": {"this_property": ["Our DFT code, r²SCAN single point, 2 runs (8 atoms): 9 s (4×4×4 k-mesh) and 13 s (192 k-points) on 4 vCPUs (AMD EPYC).", "Our DFT code, r²SCAN single point with band energies, 2 runs (8 atoms, 108 k-points): 13 s (bands at 8 k-points) and 32 s (bands at 102 k-points) on 4 vCPUs (AMD EPYC).", "Our DFT code, HSE06 single point, 2 runs (8 atoms, 96 k-points): 8.1 to 8.9 min each on 16 vCPUs.", "Our DFT code, r²SCAN single point with band energies (8 atoms, 108 k-points, bands at 4 k-points): 13 s on 4 vCPUs (AMD EPYC).", "Our DFT code, r²SCAN DFPT Γ-point phonons, permittivity and Born charges with their ground state (8 atoms, 108 k-points, 500-point k-mesh for the density and further k-points of its own for the field's response): 3.3 min on 4 vCPUs (AMD EPYC 9R45).", "pydefect, finite-size charge corrections, 12 runs: 2 to 3 s each on 4 vCPUs, summing to 26 s.", "Its runs, timed or not, include those on the perfect crystal, and any on an element, but not those behind its hull of competing phases."]}}